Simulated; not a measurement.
{"material": "amorphous SiO₂", "defect": "interstitial Zn", "method": "These results are calculated by density functional theory, in the hybrid HSE06 unless a key names another functional. The film is modelled by 6 periodic cells, with no surface, which were chosen from 12 for a low energy, a wide gap and few dangling bonds. First the learned potential PET-MAD-S 1.6 quenched them from the melt at about 80 K/ps, with springs to keep hot anions from pairing. r²SCAN then aged each by keeping whichever of over 100 local disturbances lowered it, and r²SCAN+rVV10 relaxed it to zero stress. Plain r²SCAN then relaxed its atoms once more. Each site is a random hollow of a cell. The film only relaxes about the defect, and isn't melted or annealed with it, so an impurity that was there during growth may be bonded otherwise. The search can move the defect by a bond or more, and to another place at each charge. Our plane-wave PAW DFT code relaxed each charge at fixed volume and spin, first in r²SCAN (500 eV) from distorted starts and from the neighbouring charges' structures, and then in HSE06 (450 eV) from the best of those, at the k-point (¼, ¼, ¼), with Γ too for the band edges. Spin–orbit coupling and zero-point motion are left out. Charged cells have Kumagai and Oba's correction, and vertical levels that of Gake et al., both in our own code, with the film's dielectric constants from perturbation theory in r²SCAN, at Γ in one to three of its cells.", "known_error": "In our tests, mostly on vacancies, H and main-group guests in oxides and nitrides, a site's thermodynamic level in HSE06 moved by 0.05 eV in VASP at the same structures (root mean square), by 0.2 in a cell four times as large, and by 0.2 with 60% more starts, which moved a mean of six sites by 0.1. Most hardly moved, and a few by 1 eV or more. Those starts moved HSE06's vertical levels by 0.4 eV, and formation energies in both HSE06 and r²SCAN by 0.2, apart from two sites in Si₃N₄. Where we compared them, HSE06's gaps of such cells lay from about 1.5 eV under measured ones (SiO₂ and AlN) to about 1 over (Nb₂O₅), so whether a level near an edge is in a real film's gap isn't settled.", "check_against_measurements": "In HSE06, eleven vertical levels in amorphous oxides were 0.9 eV from measured absorption, photoemission and detrapping energies (root mean square), which misses our bar of 0.6, though an absorption also has the attraction that these leave out. The error in a change was 1.2 eV, against 2.1 for predicting none. HSE06's thermodynamic levels in two silicate glasses failed against redox potentials in melts: under 80% of pairs were in order, and changes were worse than predicting none. A melt compensates each charge and these cells don't, and the errors follow the defect's charge, by about 1 eV for each unit.", "warnings": ["Some of these results are doubtful; see the notes after them."], "definitions": "A level is the Fermi level at which two relaxed charges are equal in energy, whatever barrier lies between them. A vertical level keeps the atoms of its first charge, and has no attraction between electron and hole. Each method's edges are its own highest filled and lowest empty levels of the same cell with nothing added. They can be tail states, and they and the film's own traps can lie on the miscoordinated atoms that a fast quench leaves. U is the level at which a charge gains an electron less that at which it loses one. It is given only at sites where every carrier is on or beside the defect, and the spin on the Zn changes in both steps with no bond between anions made or broken, so its mean needn't be the difference of the mean levels. A carrier counts as spread if under about half of it lies in a sphere of 15 atoms' volume. So small a cell can't hold a shallow, hydrogen-like state. A state with no unpaired electron is spin-restricted. Each method has its own state of each charge, which is the lowest that it found, except that one with a spread carrier has to be 0.7 eV lower to count, and one with a carrier trapped elsewhere 0.5 eV. Charges that weren't tried can be lower, as the film itself can trap further carriers. A bond is any contact within 0.45 Å of the covalent radii's sum that no third atom bridges at over 80°. Formation energies have the Fermi level at the method's own valence edge, and exchange atoms with hcp Zn. They leave out what the glass itself gained, where undoing the defect shows a gain. If the Zn held all the change, its formal valence would be the charge. An atom's spin or share is that in its Voronoi cell.", "charges_tried": ["+2", "+1", "0"], "site": "5 of 6", "place_angstrom": [10.41, 8.15, 4.98], "the_host_cells_atoms_by_number_of_bonds_in_r2scan": {"O": {"2": 72}, "Si": {"4": 36}}, "structure_before_relaxing_made_from_the_r2scan_host": {"lattice_angstrom": [[11.877, -0.06, -0.297], [-0.068, 11.385, -0.465], [-0.317, -0.476, 11.243]], "positions_angstrom": {"O1": [5.76, 6.25, 10.24], "O2": [6.48, -0.36, 7.38], "O3": [9.84, 4.15, 0.96], "O4": [4.8, 6.81, 7.69], "O5": [5.25, 3.54, -0.12], "O6": [11.4, 9.49, 7.95], "O7": [1.22, 1.02, 10.57], "O8": [0.94, 4.47, 8.99], "O9": [3.06, 2.71, 9.34], "O10": [4.76, 6.53, 3.7], "O11": [6.75, 5.13, 1.15], "O12": [8.39, 1.08, 6.36], "O13": [3.46, 5.29, 9.33], "O14": [11.2, 0.19, 5.59], "O15": [4.84, 10.05, 8.8], "O16": [8.43, 9.53, -0.23], "O17": [0.31, 7.93, 6.27], "O18": [10.52, 5.15, 7.31], "O19": [1.69, 4.62, 3.09], "O20": [1.73, 10.85, 5.32], "O21": [11.64, 9.66, 3.37], "O22": [7.74, 4.56, 10.16], "O23": [7.79, 10.16, 4.8], "O24": [3.38, 1.71, 6.04], "O25": [1.14, 8.69, 1.66], "O26": [3.09, -0.08, 7.99], "O27": [7.16, 10.96, 9.42], "O28": [11.54, 10.78, 1.01], "O29": [11.13, 3.67, 3.34], "O30": [5.88, 9.14, 3.41], "O31": [1.48, 3.14, 5.09], "O32": [8.21, 7.13, 0.59], "O33": [2.55, 6.49, 1.58], "O34": [5.38, 1.32, 9.15], "O35": [4.0, 4.14, 4.92], "O36": [0.9, 0.68, 3.74], "O37": [10.39, 8.42, 1.27], "O38": [9.08, 2.22, 2.79], "O39": [0.43, 2.06, 1.6], "O40": [10.5, 5.2, 9.89], "O41": [5.85, 4.47, 8.34], "O42": [8.43, 3.48, 5.41], "O43": [0.14, 6.98, 8.76], "O44": [8.76, 6.06, 5.4], "O45": [2.18, 11.55, 1.0], "O46": [9.72, 10.61, 9.69], "O47": [0.37, 5.49, 5.24], "O48": [2.37, 10.06, 9.78], "O49": [11.27, 2.87, 10.47], "O50": [2.61, 6.65, 6.09], "O51": [4.87, 4.12, 2.52], "O52": [2.78, 4.05, 7.15], "O53": [8.74, 4.79, 3.16], "O54": [9.83, 7.63, 7.18], "O55": [2.08, 3.88, 0.6], "O56": [8.58, 0.67, 0.89], "O57": [3.46, 8.61, 2.96], "O58": [8.94, 10.24, 7.17], "O59": [8.21, 9.15, 2.38], "O60": [2.93, 8.65, 7.65], "O61": [7.23, 0.16, 3.11], "O62": [4.5, 8.36, 5.51], "O63": [6.49, 4.88, 4.53], "O64": [12.04, 5.45, 0.88], "O65": [10.86, 0.6, 8.24], "O66": [10.53, 2.55, 6.63], "O67": [8.22, 3.13, 7.99], "O68": [8.02, 5.79, 7.86], "O69": [1.38, 7.4, 3.87], "O70": [1.12, 1.52, 7.31], "O71": [4.06, 1.26, -0.15], "O72": [6.72, 2.42, 1.75], "Si73": [2.38, 0.64, 6.76], "Si74": [1.17, 6.89, 5.38], "Si75": [8.08, 4.83, 4.62], "Si76": [5.0, 4.93, 3.92], "Si77": [8.91, 2.57, 6.63], "Si78": [0.38, 11.02, 4.43], "Si79": [1.68, 5.13, 1.58], "Si80": [2.34, -0.01, 11.17], "Si81": [4.96, 5.73, 8.9], "Si82": [11.41, 1.22, 6.86], "Si83": [0.97, 2.71, 0.21], "Si84": [2.16, 7.78, 2.51], "Si85": [0.64, 4.23, 4.26], "Si86": [2.52, 4.12, 8.73], "Si87": [3.27, 9.99, 8.44], "Si88": [7.87, 1.35, 2.16], "Si89": [11.62, 9.34, 1.76], "Si90": [11.41, 7.98, 7.39], "Si91": [5.91, 3.77, 1.33], "Si92": [10.19, 10.55, 8.15], "Si93": [8.62, 11.03, -0.79], "Si94": [7.47, 4.44, 8.57], "Si95": [5.99, -0.18, 8.91], "Si96": [4.7, 8.15, 3.91], "Si97": [9.28, 6.15, 6.92], "Si98": [3.75, 7.59, 6.74], "Si99": [-0.37, 5.43, 8.9], "Si100": [9.73, 3.69, 2.53], "Si101": [0.83, 0.6, 2.14], "Si102": [4.27, 1.99, 10.14], "Si103": [7.25, 6.03, -0.09], "Si104": [7.87, 10.96, 6.2], "Si105": [8.8, 8.56, 1.0], "Si106": [10.65, 4.21, 11.17], "Si107": [7.23, 10.04, 3.3], "Si108": [2.95, 3.27, 5.77], "Zn109": [10.41, 8.15, 4.98]}}, "gap_in_hse06_ev": 7.45, "gap_in_r2scan_ev": 6.3, "levels": [{"charges": "+2/+1", "above_valence_edge_in_hse06_ev": 2.74, "below_conduction_edge_in_hse06_ev": 4.7, "above_valence_edge_in_r2scan_ev": 1.91}, {"charges": "+1/0", "above_valence_edge_in_hse06_ev": 3.78, "below_conduction_edge_in_hse06_ev": 3.67, "above_valence_edge_in_r2scan_ev": 2.87}], "vertical_levels": [{"from_charge": "+2", "to_charge": "+1", "above_valence_edge_in_hse06_ev": 4.58, "below_conduction_edge_in_hse06_ev": 2.87}, {"from_charge": "+1", "to_charge": "+2", "above_valence_edge_in_hse06_ev": 0.91, "below_conduction_edge_in_hse06_ev": 6.54}, {"from_charge": "+1", "to_charge": "0", "above_valence_edge_in_hse06_ev": 5.19, "below_conduction_edge_in_hse06_ev": 2.26}, {"from_charge": "0", "to_charge": "+1", "above_valence_edge_in_hse06_ev": 2.55, "below_conduction_edge_in_hse06_ev": 4.9}], "u_by_charge_in_hse06_ev": {"+1": 1.04}, "states_in_hse06": [{"charge": "+2", "unpaired_electrons": 0, "lowest_of_the_charges_tried_at_fermi_levels": "below 2.74 eV", "formation_energy_in_r2scan_ev": -2.8, "correction_included_in_hse06_ev": 2.08, "bonds_of_the_added_Zn": "O at 1.96, O at 1.97, O at 2.20, O at 2.26 Å", "unpaired_electrons_tried_in_either_method": [0], "starts": {"HSE06": 2, "r²SCAN": 9}, "largest_force_ev_per_angstrom": 0.016, "relaxed_positions_of_atoms_that_moved_over_0.15_angstrom": {"O12": [8.35, 1.18, 6.19], "O23": [7.88, 10.05, 4.85], "O42": [8.58, 3.8, 5.57], "O44": [8.66, 6.33, 5.38], "O53": [8.85, 4.92, 3.19], "Zn109": [8.85, 8.51, 5.6]}}, {"charge": "+1", "unpaired_electrons": 1, "carriers": "on or beside the defect", "lowest_of_the_charges_tried_at_fermi_levels": "above 2.74 eV and below 3.78 eV", "formation_energy_in_r2scan_ev": -0.89, "correction_included_in_hse06_ev": 0.58, "bonds_of_the_added_Zn": "none", "atoms_with_most_spin": [{"atom": "Zn109", "spin": 0.69}], "unpaired_electrons_tried_in_either_method": [1], "starts": {"HSE06": 1, "r²SCAN": 15}, "largest_force_ev_per_angstrom": 0.009, "relaxed_positions_of_atoms_that_moved_over_0.15_angstrom": {"Zn109": [9.51, 8.38, 4.71]}}, {"charge": "0", "unpaired_electrons": 0, "carriers": "on or beside the defect", "lowest_of_the_charges_tried_at_fermi_levels": "above 3.78 eV", "formation_energy_in_r2scan_ev": 1.98, "bonds_of_the_added_Zn": "none", "unpaired_electrons_tried_in_either_method": [0, 2], "starts": {"HSE06": 2, "r²SCAN": 21}, "largest_force_ev_per_angstrom": 0.016, "relaxed_positions_of_atoms_that_moved_over_0.15_angstrom": {"O12": [8.37, 0.98, 6.51], "O16": [8.26, 9.53, -0.35], "O28": [11.68, 10.86, 0.94], "O37": [10.37, 8.63, 1.03], "O39": [0.56, 2.11, 1.67], "O42": [8.28, 3.25, 5.38], "O44": [8.68, 5.81, 5.51], "O53": [8.62, 4.64, 3.2], "O54": [9.87, 7.54, 7.05], "O58": [8.89, 10.1, 7.18], "O68": [8.09, 5.8, 8.0], "Si75": [7.97, 4.64, 4.66], "Zn109": [10.06, 7.21, 3.63]}}], "notes_on_the_results": {"warnings": ["HSE06 often shares a hole between two O in silica, as at five of our six sites of Al there, where spin resonance finds it on one."]}}